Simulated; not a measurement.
{"material": "amorphous SiO₂/largely crystalline HfO₂ with an oxide layer of 75% Ta and 25% Sn", "family": "dipole layers between amorphous silica and largely crystalline hafnia", "design": {"dopant": "Ta", "codopant": "Sn", "share": 25}, "added_cations_1e14_per_cm2": {"Sn": 1.81, "Ta": 5.44}, "method": "Learned potentials made this structure. NEP89 quenched the two films, and PET-MAD relaxed them, and then, with every mass set to 25 u, melted the middle of the stack at 5000 K, held it at 3200 K for 4.5 ps, cooled it to 1400 K in 9 ps and then to 100 K, and relaxed it. r²SCAN at 500 eV (PAW, Γ point, dipole correction) then relaxed it for up to 12 steps, towards 0.12 eV/Å. Atoms tagged 0 stayed where the potentials put them, and those tagged 2 moved as one body. The undoped stacks' and crystalline oxides' values were calculated beforehand in the DFT code, with the same PAW files. A threshold shift is the vacuum step of a blank, which is the same stack with a layer of HfO₂, less this stack's.", "check_against_measurements": "This method missed its check: for six elements, differences between mean shifts were 0.32 V off, where 0.25 was allowed and predicting no change gives 0.44. That supports a large change's direction, and not its size. The other quantities are unchecked. No measured shift was compared for Sn.", "limits": "There is no silicon channel, gate metal or fixed charge, and the layer was put at the interface by hand. The potentials have no explicit long-range electrostatics. PET-MAD's energies favour large dipoles more than r²SCAN's do, so it probably exaggerates differences between layers. The slab's free faces can set its gap. The melt's height is fixed by an assumed volume for each oxide, which the added thickness mostly repeats.", "note": "This is one small glass. Its step scatters from glass to glass by 0.6 to 1.2 V, depending on the layer, so only the mean of many is a prediction. A state's shares are as the DFT code divides it among the atoms, and another division would give other shares.", "zero_of_the_shifts": "The blank only adds HfO₂ to HfO₂, which should shift nothing, yet its vacuum step lies 0.26 ± 0.05 V from that of the stack with no layer, for an unknown cause. So the zero of these shifts is unsure by about that much, and those from the blank were mostly more negative than the measured ones. This layer's mean shift is negative from the blank and positive from the stack with no layer, so the calculation doesn't show which way it moves a threshold.", "threshold_shift_of_all_cells_V": {"mean": -0.155, "standard_error": 0.073, "cells": 118, "mean_from_the_stack_with_no_layer": 0.145}, "r2SCAN": {"vacuum_step_hafnia_less_silica_eV": -1.531, "slab_gap_eV": 3.39, "highest_filled_state_shares": {"O": 0.93, "Si": 0.0, "Hf": 0.06, "Ta": 0.0, "Sn": 0.0}, "lowest_empty_state_shares": {"O": 0.4, "Si": 0.0, "Hf": 0.07, "Ta": 0.41, "Sn": 0.11}, "threshold_shift_V": 0.135, "largest_force_left_eV_per_angstrom": 0.066, "dopants": {"Sn": {"effective_coordination_number": 5.21, "oxygen_bond_angstrom": 2.021, "share_of_its_oxygens_on_Si": 0.0, "share_of_its_oxygens_on_Hf": 0.82}, "Ta": {"effective_coordination_number": 4.84, "oxygen_bond_angstrom": 1.932, "share_of_its_oxygens_on_Si": 0.25, "share_of_its_oxygens_on_Hf": 0.54}}, "Si_O_Si_bridges": 44, "oxygens_on_one_Si": 8, "O_O_bonds": 0}, "structure_from_the_learned_potentials": {"cell_angstrom": [10.5, 10.5, 30.0], "elements": "O O Si O Si O O O O O Si Si O O O O O O O Si O O Si O O O O O Si O O O O Si O Si O Si O O Si O O O Si O O O Si O Si Si Si Si Si O O O O O O O O O Si Si Si Si O Si O Si O O O Hf O O O O O O O Hf Hf O O O O O Hf Hf O O O O O O Hf Hf O O Hf O Hf O O Hf Hf O Hf Hf O O Hf O Hf O O Hf O O O O O O Hf O Hf O O Hf O O O Hf O Hf Hf O O Hf Hf O O O Ta O O Ta O O Ta O O O O Sn O Ta O O O O O Sn Ta O O O Ta", "tags": "111011001000011111000100110010101011101010011011010000000011000001111111212212121112222111212211112111111221122112221222212122221122111211222112111111111111111111111111111", "positions_angstrom": [[2.358, 6.557, 14.956], [10.224, 4.667, 9.688], [1.272, 0.656, 9.427], [2.556, 7.418, 8.88], [0.94, 9.732, 13.565], [5.755, 1.543, 14.228], [2.048, 0.667, 8.053], [3.734, 3.728, 6.119], [1.282, 9.627, 9.985], [0.396, 8.59, 7.835], [4.088, 7.032, 8.53], [5.14, 9.681, 7.0], [4.251, 5.845, 7.442], [4.079, 9.77, 17.252], [2.108, 1.469, 10.527], [9.258, 0.385, 18.756], [0.132, 7.289, 10.025], [0.895, 5.69, 11.868], [7.866, 5.01, 7.73], [4.957, 4.532, 6.804], [5.914, 10.472, 8.202], [8.241, 0.04, 9.396], [1.022, 4.642, 8.693], [4.654, 8.32, 7.74], [3.59, 1.766, 12.751], [6.644, 9.106, 10.555], [7.579, 8.41, 8.031], [7.849, 2.363, 8.47], [8.455, 2.131, 12.461], [9.134, 9.117, 5.958], [9.276, 9.555, 16.327], [1.551, 3.405, 7.781], [7.101, 4.258, 10.085], [1.189, 8.236, 9.183], [5.214, 10.31, 12.253], [10.204, 5.919, 10.78], [6.182, 5.71, 12.012], [7.139, 3.821, 8.55], [4.351, 7.552, 12.387], [9.204, 5.132, 5.587], [2.125, 4.718, 11.442], [6.347, 9.361, 5.925], [3.873, 10.435, 6.327], [2.223, 4.768, 9.793], [6.747, 9.868, 12.009], [7.524, 7.031, 5.844], [3.611, 5.151, 11.876], [1.685, 3.334, 12.168], [2.306, 0.413, 6.469], [10.376, 1.34, 8.992], [7.704, 5.474, 6.182], [7.001, 9.549, 9.025], [0.225, 5.644, 5.975], [2.143, 3.384, 6.239], [7.676, 8.526, 6.405], [5.615, 3.677, 8.021], [6.231, 4.824, 5.775], [2.024, 1.841, 5.736], [4.818, 6.624, 9.913], [9.095, 2.16, 10.956], [0.423, 7.21, 5.519], [0.58, 5.734, 7.569], [1.295, 9.807, 5.804], [1.266, 4.502, 5.41], [0.193, 8.676, 6.244], [4.749, 6.274, 11.518], [7.444, 4.83, 11.545], [8.852, 1.518, 9.473], [9.418, 2.166, 13.794], [4.612, 0.73, 13.407], [1.387, 1.66, 15.439], [2.108, 1.779, 12.107], [9.127, 6.862, 22.755], [3.873, 6.505, 17.506], [7.377, 9.614, 24.529], [5.63, 8.326, 24.149], [3.777, 5.228, 20.751], [2.131, 4.342, 22.565], [1.857, 7.868, 19.364], [3.881, 1.932, 24.587], [0.13, 3.039, 20.191], [9.004, 5.419, 18.772], [7.48, 2.991, 20.256], [9.133, 3.083, 24.153], [0.379, 0.498, 23.054], [5.635, 4.334, 22.568], [0.383, 1.932, 24.582], [6.034, 5.34, 18.955], [0.176, 0.255, 20.815], [8.784, 4.104, 15.882], [9.128, 8.326, 24.147], [7.41, 6.971, 19.305], [3.874, 9.616, 24.523], [7.378, 7.174, 24.575], [1.823, 5.152, 18.688], [1.577, 9.531, 15.125], [4.765, 3.17, 18.898], [7.221, 9.303, 18.63], [7.379, 5.743, 23.049], [8.855, 5.9, 16.567], [0.352, 5.52, 20.873], [7.394, 5.51, 20.936], [5.854, 4.036, 20.456], [4.115, 8.193, 21.055], [9.014, 4.188, 20.459], [3.876, 7.176, 24.575], [3.879, 4.371, 24.521], [3.586, 7.024, 19.632], [5.417, 8.32, 16.909], [0.374, 9.617, 24.519], [3.877, 5.745, 23.049], [4.043, 1.234, 18.584], [4.517, 0.437, 20.272], [7.383, 1.93, 24.59], [3.88, 0.498, 23.061], [0.381, 4.373, 24.516], [3.353, 8.061, 13.968], [5.633, 9.584, 22.57], [2.13, 6.864, 22.751], [5.633, 3.08, 24.156], [2.132, 1.612, 22.767], [6.197, 1.067, 17.735], [5.629, 6.858, 22.759], [3.226, 4.145, 16.487], [2.126, 9.588, 22.565], [9.131, 4.337, 22.565], [2.132, 3.084, 24.151], [5.632, 1.609, 22.774], [8.902, 9.661, 20.467], [5.413, 7.826, 19.012], [9.13, 1.612, 22.769], [7.38, 0.495, 23.062], [0.266, 6.484, 17.054], [7.369, 8.158, 20.924], [10.329, 2.304, 17.412], [2.128, 8.328, 24.144], [2.07, 0.583, 17.884], [5.708, 9.312, 20.522], [0.378, 5.747, 23.043], [7.384, 4.37, 24.523], [9.123, 9.587, 22.568], [0.59, 1.355, 19.129], [1.976, 4.074, 20.386], [0.379, 7.177, 24.571], [6.862, 9.469, 15.891], [7.26, 8.844, 13.157], [10.087, 2.718, 15.604], [9.362, 7.916, 19.399], [4.84, 7.647, 15.23], [8.389, 8.818, 14.697], [8.006, 1.546, 16.066], [2.466, 2.277, 19.675], [8.009, 10.492, 17.366], [1.774, 8.626, 12.796], [7.233, 6.898, 17.204], [8.749, 5.825, 11.479], [7.605, 0.732, 12.308], [0.358, 6.656, 19.113], [7.633, 3.55, 12.542], [1.913, 5.466, 16.344], [7.321, 0.242, 20.986], [6.101, 3.828, 16.262], [1.182, 0.704, 12.887], [9.842, 9.508, 13.7], [3.832, 10.22, 14.428], [4.821, 4.717, 17.484], [6.097, 1.998, 16.03], [0.766, 4.269, 15.476], [8.757, 7.044, 14.91], [4.141, 1.676, 16.365], [2.612, 0.409, 16.02]]}, "structure_after_r2SCAN": {"cell_angstrom": [10.5, 10.5, 30.0], "elements": "O O Si O Si O O O O O Si Si O O O O O O O Si O O Si O O O O O Si O O O O Si O Si O Si O O Si O O O Si O O O Si O Si Si Si Si Si O O O O O O O O O Si Si Si Si O Si O Si O O O Hf O O O O O O O Hf Hf O O O O O Hf Hf O O O O O O Hf Hf O O Hf O Hf O O Hf Hf O Hf Hf O O Hf O Hf O O Hf O O O O O O Hf O Hf O O Hf O O O Hf O Hf Hf O O Hf Hf O O O Ta O O Ta O O Ta O O O O Sn O Ta O O O O O Sn Ta O O O Ta", "tags": "111011001000011111000100110010101011101010011011010000000011000001111111212212121112222111212211112111111221122112221222212122221122111211222112111111111111111111111111111", "positions_angstrom": [[2.03, 6.662, 14.804], [10.231, 4.666, 9.703], [1.25, 0.653, 9.408], [2.556, 7.418, 8.88], [0.652, 9.814, 13.426], [5.53, 1.531, 14.14], [2.048, 0.667, 8.053], [3.734, 3.728, 6.119], [1.278, 9.634, 9.978], [0.396, 8.59, 7.835], [4.088, 7.032, 8.53], [5.14, 9.681, 7.0], [4.251, 5.845, 7.442], [3.742, 9.922, 17.17], [2.049, 1.517, 10.493], [8.884, 0.475, 18.595], [0.092, 7.308, 9.989], [0.905, 5.791, 11.838], [7.866, 5.01, 7.73], [4.957, 4.532, 6.804], [5.914, 10.472, 8.202], [8.235, 0.017, 9.434], [1.022, 4.642, 8.693], [4.654, 8.32, 7.74], [3.346, 1.86, 12.782], [6.496, 9.136, 10.512], [7.579, 8.41, 8.031], [7.849, 2.363, 8.47], [8.259, 2.15, 12.388], [9.134, 9.117, 5.958], [8.953, 9.766, 16.158], [1.551, 3.405, 7.781], [7.07, 4.307, 10.068], [1.189, 8.236, 9.183], [4.927, 10.383, 12.125], [10.186, 5.947, 10.762], [6.146, 5.793, 12.013], [7.139, 3.821, 8.55], [4.167, 7.55, 12.305], [9.204, 5.132, 5.587], [2.084, 4.756, 11.421], [6.347, 9.361, 5.925], [3.873, 10.435, 6.327], [2.223, 4.796, 9.781], [6.475, 9.954, 11.922], [7.524, 7.031, 5.844], [3.593, 5.102, 11.875], [1.498, 3.406, 12.1], [2.306, 0.413, 6.469], [10.348, 1.324, 8.981], [7.704, 5.474, 6.182], [7.001, 9.549, 9.025], [0.225, 5.644, 5.975], [2.143, 3.384, 6.239], [7.676, 8.526, 6.405], [5.615, 3.677, 8.021], [6.231, 4.824, 5.775], [2.024, 1.841, 5.736], [4.809, 6.603, 9.906], [9.026, 2.152, 10.953], [0.423, 7.21, 5.519], [0.58, 5.734, 7.569], [1.295, 9.807, 5.804], [1.266, 4.502, 5.41], [0.193, 8.676, 6.244], [4.688, 6.268, 11.501], [7.394, 4.897, 11.519], [8.83, 1.503, 9.468], [9.151, 2.11, 13.756], [4.352, 0.758, 13.336], [1.058, 1.814, 15.317], [1.907, 1.853, 12.056], [8.688, 6.966, 22.57], [3.421, 6.61, 17.355], [6.939, 9.719, 24.344], [5.191, 8.43, 23.964], [3.346, 5.36, 20.57], [1.693, 4.446, 22.38], [1.42, 7.996, 19.178], [3.442, 2.036, 24.403], [-0.283, 3.138, 20.04], [8.6, 5.52, 18.593], [7.068, 3.103, 20.074], [8.695, 3.188, 23.968], [-0.06, 0.602, 22.87], [5.196, 4.438, 22.384], [-0.056, 2.037, 24.397], [5.656, 5.421, 18.747], [-0.244, 0.363, 20.666], [8.395, 4.204, 15.708], [8.689, 8.431, 23.962], [6.994, 7.063, 19.15], [3.436, 9.721, 24.338], [6.94, 7.279, 24.391], [1.388, 5.266, 18.522], [1.206, 9.664, 15.008], [4.355, 3.295, 18.72], [6.782, 9.458, 18.47], [6.94, 5.847, 22.864], [8.458, 5.998, 16.409], [-0.084, 5.641, 20.691], [6.965, 5.61, 20.754], [5.445, 4.139, 20.269], [3.672, 8.33, 20.857], [8.6, 4.288, 20.282], [3.438, 7.281, 24.39], [3.44, 4.476, 24.336], [3.147, 7.146, 19.456], [5.098, 8.479, 16.794], [-0.064, 9.722, 24.335], [3.439, 5.85, 22.864], [3.642, 1.342, 18.433], [4.099, 0.576, 20.129], [6.944, 2.034, 24.405], [3.441, 0.602, 22.876], [-0.058, 4.477, 24.332], [3.102, 8.106, 13.818], [5.194, 9.689, 22.386], [1.691, 6.969, 22.566], [5.195, 3.185, 23.971], [1.693, 1.717, 22.582], [5.8, 1.217, 17.587], [5.19, 6.963, 22.574], [2.791, 4.24, 16.363], [1.688, 9.692, 22.38], [8.693, 4.442, 22.381], [1.693, 3.188, 23.966], [5.194, 1.714, 22.589], [8.475, 9.772, 20.294], [5.017, 7.898, 18.853], [8.691, 1.717, 22.584], [6.942, 0.6, 22.877], [-0.138, 6.618, 16.89], [6.931, 8.27, 20.753], [9.973, 2.431, 17.296], [1.689, 8.433, 23.96], [1.68, 0.695, 17.725], [5.282, 9.426, 20.339], [-0.06, 5.852, 22.858], [6.945, 4.475, 24.339], [8.684, 9.692, 22.384], [0.203, 1.452, 18.996], [1.553, 4.188, 20.213], [-0.059, 7.281, 24.386], [6.546, 9.586, 15.772], [6.928, 8.959, 13.109], [9.729, 2.842, 15.499], [8.931, 8.02, 19.235], [4.525, 7.74, 15.149], [8.126, 8.937, 14.581], [7.638, 1.729, 16.005], [2.064, 2.4, 19.514], [7.615, 10.642, 17.207], [1.525, 8.713, 12.692], [6.871, 7.042, 17.049], [8.732, 5.844, 11.47], [7.319, 0.828, 12.169], [-0.066, 6.776, 18.94], [7.514, 3.6, 12.498], [1.526, 5.605, 16.198], [6.901, 0.357, 20.804], [5.678, 4.018, 16.058], [0.919, 0.785, 12.764], [9.553, 9.563, 13.5], [3.525, 10.254, 14.323], [4.394, 4.843, 17.311], [5.716, 2.174, 15.904], [0.372, 4.414, 15.326], [8.47, 7.16, 14.778], [3.782, 1.802, 16.184], [2.245, 0.53, 15.875]]}, "run_times": ["melt and quench of 2 cells with the learned potential PET-MAD, 64 runs (171 atoms): 2,475 to 5,397 s each on 4 vCPUs (AMD EPYC, Intel Xeon).", "r²SCAN relaxation, 128 runs (171 atoms): 139 to 2,448 s each on 16 vCPUs (AMD EPYC, Intel Xeon).", "HSE06 single point, 4 runs (171 atoms): 484 to 1,053 s each on 16 vCPUs (AMD EPYC, Intel Xeon)."]}